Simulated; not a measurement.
{"formula": "YSi", "space_group": "Pnma", "property": "surface energy and work function", "of": {"face": "(1 0 0)", "termination": "Y, with Si at 1.12 Å beneath it as cut"}, "method": {"name": "r²SCAN on a slab", "program": "dft", "known_error": "In our r²SCAN tests, work functions were 0.2 eV too low on average and up to 0.7 (37 faces of 16 crystals), and five elements' mean surface energies within 21% of measurement; compounds' are untested."}, "notes": ["The surface stress is rough: in our test on one face of a metal, it went from 0.8 to 1.9 N/m with the mesh and the thickness.", "The cut breaks 27.4 Y–Si (2.95 to 3.16 Å) and 18.2 Y–Y (3.62 Å) bonds per nm², for the two new faces together.", "The slab is bare and stoichiometric. A learned potential (PET-OMat) chose its cut and starting positions, from which r²SCAN relaxed it. A reconstruction may have been missed, and no other thickness was tried."], "values": {"surface_energy_J_per_m2": 1.77, "work_function_eV": 2.43, "tensile_surface_stress_averaged_over_directions_N_per_m": 1.0, "outer_atoms_move_out_from_slab_middle_A": {"Y": -0.18}}, "structure": {"cell": {"a": 7.922, "b": 3.841, "c": 5.707}, "sites": [["Y", "4c", 0.1793, 0.25, 0.115], ["Si", "4c", 0.0375, 0.25, 0.6277]], "relaxed_in": "r²SCAN", "starting_structure": "a calculated one from the Alexandria database", "slab": {"atoms": 16, "thickness_A": 15.8, "surface_cell": {"a": 3.84, "b": 5.71, "gamma": 90.0}}}, "ground_state": {"method": "r²SCAN", "program": "dft", "energy_above_hull_meV_per_atom": 0, "magnetic_order": "none"}, "run_times": {"this_property": ["The learned potential PET-OMat, first guess at the structure, which DFT may not use (8 atoms): 11 s on 4 vCPUs (AMD EPYC).", "The learned potential PET-OMat, screening and relaxations of candidate slabs, 3 runs (at most 112 atoms): from 21 s (1 face) to 87 s (13 faces) on 16 vCPUs, summing to 2.4 min.", "r²SCAN relaxation in a fixed cell, 3 runs (cell with vacuum, 5 steps): from 19 s (16 atoms, 70 k-points) to 32 s (32 atoms, 28 k-points) on 16 vCPUs (AMD EPYC), summing to 79 s.", "r²SCAN single point, 6 runs: from 5 s (8 atoms, 1,260 k-points) to 27 s (32 atoms, 50 k-points, cell with vacuum) on 16 vCPUs (AMD EPYC), summing to 99 s.", "Together these used 87 vCPU-minutes.", "These runs were for 3 cuts of its faces together."]}}